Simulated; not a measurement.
{"formula": "IrSi3", "space_group": "P6_3mc", "property": "relaxed structure and ground state", "method": {"name": "BLYP", "program": "dft", "in_general": "The crystal is relaxed with density functional theory in a plane-wave PAW code, using BLYP, a GGA functional, with spin. DFT starts from a learned potential's guess (PET-MAD or PET-OMat) where that lies near the starting structure, and from the starting structure too where the guess goes far. A few collinear magnetic orders are tried wherever a moment survives, and the relaxation keeps the starting symmetry unless such an order lowers it. All this is at 0 K, for perfectly ordered crystals, without zero-point energy, spin–orbit coupling, a Hubbard U or long-range dispersion forces."}, "structure": {"cell": {"a": 4.858, "c": 6.712}, "sites": [["Ir", "2b", "1/3", "2/3", 0], ["Si", "6c", 0.166, 0.834, 0.3068]], "relaxed_in": "BLYP", "starting_structure": "a calculated one from the Materials Project", "before_relaxation": {"space_group": "P6_3mc", "cell": {"a": 4.778, "c": 6.423}, "sites": [["Ir", "2b", "1/3", "2/3", 0], ["Si", "6c", 0.1673, 0.8327, 0.3268]]}}, "values": {"volume_Å3_per_atom": 17.15, "density_g_per_cm3": 6.69, "formation_energy_eV_per_atom": 0.253, "band_gap_eV": 0.0, "magnetic_order": "none"}, "notes_on_the_results": {"notes": ["Relaxed IrSi₃: space group P6_3mc, 8 atoms in the primitive cell, 17.15 Å³ per atom, 6.69 g/cm³", "Neighbours: Ir has 9 Si (3 at 2.49 and 6 at 2.75 Å). Si has 4 Si (2 at 2.42 and 2 at 2.44 Å) and 3 Ir (1 at 2.49 and 2 at 2.75 Å).", "Formation energy: 0.253 eV per atom, from fcc Ir (space group Fm-3m) and Si (space group Fd-3m).", "Magnetism: no moments. No lower state came from starting with parallel or opposed spins.", "Band gap (BLYP): none, so it is a metal. The density of states at the Fermi level, averaged over about 0.1 eV, is 0.72 per eV per atom."]}, "run_times": {"this_calculation": ["The learned potential PET-MAD, first guess at the structure, which DFT may not use (8 atoms): 11 s on 4 vCPUs (Intel Xeon).", "BLYP single point, 10 runs: from 4 s (8 atoms, 294 k-points, light settings) to 20 s (16 atoms, 192 k-points, spin-polarised, light settings) on 4 vCPUs (AMD EPYC), summing to 88 s.", "BLYP single point (16 atoms, 192 k-points, spin-polarised, light settings): 19 s on 16 vCPUs (Intel Xeon).", "BLYP relaxation (8 atoms, 384 k-points, 7 steps): 10 s on 4 vCPUs (AMD EPYC).", "BLYP single point with band energies (8 atoms, 384 k-points, bands at 152 k-points): 12 s on 4 vCPUs (AMD EPYC).", "Together these used 13 vCPU-minutes."]}}